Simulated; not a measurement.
{"formula": "Ag2TiF8", "space_group": "P-3m1", "property": "magnetic ground state among collinear orders", "method": {"name": "r²SCAN", "program": "dft", "known_error": "On insulators without a U in our tests, it told rightly whether a magnet has a net moment or is an antiferromagnet in 124 of 135, missed measured ordered moments by 0.4 μB on average, and gave an order to 9 of 22 that really have none. Its competing phases and elements may have used any of our builds. Put on one zero, their energies agreed within 0.13 meV per atom in nine of ten, but about one magnetic run in fifty ended in another state."}, "notes": ["The moments are spins alone, and a site's is that within a sphere whose radius is about 0.4 of its atom's shortest bond."], "caution": "Some of these results are doubtful; see the notes after them.", "structure": {"cell": {"a": 6.531, "c": 4.146}, "sites": [["Ag", "2d", "1/3", "2/3", 0.2469], ["Ti", "1a", 0, 0, 0], ["F", "2d", "1/3", "2/3", 0.7472], ["F", "6i", 0.1384, 0.8616, 0.2461]], "relaxed_in": "r²SCAN", "starting_structure": "a calculated one from the Alexandria database"}, "values": {"magnetic_order": "antiferromagnetic", "kind_of_order_is_decided_in_this_method": true, "net_moment_μB_per_formula_unit": 0.0, "site_moments_μB": {"Ag": [0.39, -0.39]}, "list_of_orders": [{"order": "the ground state's order (spins opposed in all of the Ag–Ag pairs at 4.15 Å, all at 4.29 Å and none at 4.32 Å)", "energy_meV_per_magnetic_atom": -45}, {"order": "spins opposed in all of the Ag–Ag pairs at 4.15 Å, none at 4.29 Å and all at 4.32 Å", "energy_meV_per_magnetic_atom": -45}, {"order": "no moments", "energy_meV_per_magnetic_atom": 0}]}, "ground_state": {"method": "r²SCAN", "program": "dft", "energy_above_hull_meV_per_atom": 70}, "notes_on_the_results": {"notes": ["By their coarse meshes of k-points, the list's energies can be several meV off.", "In a separate calculation of its elastic constants at 0 K, a strain lowered the structure's energy, so it came out mechanically unstable. These values are for it undistorted.", "Spins are opposed in all of the Ag–Ag pairs at 4.15 Å and in all at 4.29 Å. The spins form (001) layers 2.1 Å apart, two up and two down. The pairs that F bridges at over 140° are Ag–F–Ag at 4.15 Å (180°), all opposed.", "This is the lowest state found from ten collinear starts. The list's distances and energies, per Ag, are from rougher runs with fewer k-points, on the structure relaxed from parallel spins. With the full k-points, and relaxed only where that promised a gain, this state lies 45 meV per Ag below the state without moments. Relaxing this order promised next to no gain, so its structure is the one to which the parallel start relaxed. In the list, the state at 0 is a metal.", "Without a U, the gap in r²SCAN of a compound with moments on an open d shell can be several times too narrow."]}}